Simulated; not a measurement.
{"formula": "AgNi3(HPO4)2(PO4)", "space_group": "C2/c", "property": "relaxed structure and formation energy", "method": {"name": "r²SCAN+U (U = 2.4 eV on Ni)", "program": "dft", "known_error": "On oxides and halides with a U in our tests, it missed measured formation enthalpies by 0.03 eV per atom and volumes by 1% on average. Its competing phases and elements may have used any of our builds. Put on one zero, their energies agreed within 0.13 meV per atom in nine of ten, but about one magnetic run in fifty ended in another state."}, "notes": ["The hull is built from a list of measured and predicted phases of these elements, in the same method. Most of those were relaxed by a learned potential and then loosely by DFT, which in a few left the potential's cell as it was.", "The energies of the metals with a U, and of O₂, F₂ and Cl₂, each have a shift that is fitted to measured formation enthalpies.", "A label such as Ni1 counts that element's sites, in the structure's order.", "Our list of phases has no other structure of this formula, so none was compared.", "In our tests on oxides of divalent Mn or Ni, the gap in r²SCAN with a U was mostly too narrow, by up to 1.8 eV.", "r²SCAN+U can choose the wrong magnetic order, or give one to a crystal that really has none."], "caution": "Some of these results are doubtful; see the notes after them.", "structure": {"cell": {"a": 11.81, "b": 12.11, "c": 6.454, "beta": 113.85}, "sites": [["Ag", "4e", 0, 0.041, 0.25], ["Ni", "4e", 0, 0.7256, 0.25], ["Ni", "8f", 0.2121, 0.1631, 0.6225], ["H", "8f", 0.1144, 0.4898, 0.8093], ["P", "4e", 0, 0.318, 0.25], ["P", "8f", 0.2212, 0.1127, 0.1129], ["O", "8f", 0.0354, 0.2433, 0.4637], ["O", "8f", 0.1083, 0.3931, 0.266], ["O", "8f", 0.1374, 0.4059, 0.8435], ["O", "8f", 0.1572, 0.173, 0.8864], ["O", "8f", 0.1623, 0.0004, 0.6042], ["O", "8f", 0.2179, 0.181, 0.3089]], "relaxed_in": "r²SCAN+U (U = 2.4 eV on Ni)", "before_relaxation": {"source": "a measured one from the Crystallography Open Database", "space_group": "C2/c", "cell": {"a": 11.865, "b": 12.117, "c": 6.467, "beta": 113.82}, "sites": [["Ag", "4e", 0, 0.0306, 0.25], ["Ni", "4e", 0, 0.7238, 0.25], ["Ni", "8f", 0.2109, 0.1629, 0.6226], ["H", "8f", 0.129, 0.48, 0.824], ["P", "4e", 0, 0.3156, 0.25], ["P", "8f", 0.2236, 0.113, 0.1145], ["O", "8f", 0.0354, 0.2426, 0.4643], ["O", "8f", 0.1079, 0.3924, 0.2648], ["O", "8f", 0.1369, 0.4049, 0.8422], ["O", "8f", 0.157, 0.1726, 0.8873], ["O", "8f", 0.1638, 0.0001, 0.6055], ["O", "8f", 0.2178, 0.1817, 0.3092]]}}, "values": {"formation_energy_eV_per_atom": -1.852, "energy_above_hull_meV_per_atom": 0, "band_gap_eV": 3.25, "gap_is_direct": false, "least_direct_gap_eV": 3.29, "density_g_per_cm3": 4.49, "volume_Å3_per_atom": 10.05, "magnetic_order": "ferrimagnetic", "kind_of_order_is_decided_in_this_method": false, "net_moment_μB_per_formula_unit": 2.0, "dimensions_of_bonding": 3, "is_polar": false, "nearest_neighbours_Å": {"H–O": 1.05, "P–O": 1.53, "Ni–O": 2.04, "Ag–O": 2.37}, "neighbours": {"Ag": "8 O at 2.37 to 2.97 Å [2 more O at 3.10 Å]", "Ni1": "6 O (2 at 2.09, 2 at 2.10 and 2 at 2.18 Å) [NiO₆ octahedron, angles 79 to 108°]", "Ni2": "6 O at 2.04 to 2.15 Å [NiO₆ octahedron, angles 78 to 111°]", "H": "1 O at 1.05 Å, facing 1 O at 1.44 Å (O–H···O 168°)", "P1 and P2": "4 O at 1.53 to 1.59 Å", "O1 and O6": "1 P at 1.53 to 1.56 Å, 2 Ni at 2.04 to 2.15 Å and 1 Ag at 2.76 to 2.97 Å", "O2": "1 H at 1.44 Å (bonded to another atom), 1 P at 1.54 Å and 1 Ni at 2.06 Å (P–O–Ni 123°)", "O3": "1 H at 1.05 Å, 1 P at 1.59 Å and 1 Ni at 2.18 Å (P–O–Ni 124°)", "O4": "1 P at 1.53 Å and 2 Ni at 2.06 and 2.10 Å", "O5": "1 P at 1.53 Å, 1 Ni at 2.05 Å (P–O–Ni 138°) and 2 Ag at 2.37 and 2.50 Å"}, "shortest_distances_of_other_pairs_Å": {"Ni–Ni": 2.98, "Ag–Ni": 3.06, "Ag–P": 3.2, "Ag–Ag": 3.38}, "lowest_mixture_of_other_formulas": [{"formula": "Ni2P2O7", "space_group": "P2_1/c", "share_of_atoms": 0.466, "formation_energy_eV_per_atom": -2.1, "structure_is_from": "the Materials Project"}, {"formula": "Ni3(HPO4)2(OH)2", "space_group": "P2_1/c", "share_of_atoms": 0.302, "formation_energy_eV_per_atom": -1.734, "structure_is_by_analogy": true}, {"formula": "Ag3PO4", "space_group": "C2/c", "share_of_atoms": 0.127, "formation_energy_eV_per_atom": -1.308, "structure_is_by_analogy": true}, {"formula": "NiHPO4·H2O", "space_group": "R-3", "share_of_atoms": 0.106, "formation_energy_eV_per_atom": -1.672, "structure_is_by_analogy": true}], "energy_above_that_mixture_meV_per_atom": -9}, "measured": ["Measured at an unlisted temperature: a = 11.865 Å, b = 12.117 Å, c = 6.467 Å and β = 113.82° (Acta Crystallographica C, 2002; COD 2012691). The relaxed volume is 0.7% smaller. In the measured cell, the relaxed fractional coordinates put every atom but H within 0.13 Å of its measured place, and every H within 0.20 Å. A measured place of H is often rough, above all where it was found with X-rays, which hardly see H and put it too near the atom that it is bonded to.", "Measured: volume 10.13 Å³/atom (293 K, diffraction)."], "notes_on_the_results": {"notes": ["DFT reaches this structure both by itself and after a learned potential has taken the relaxation's first steps. No distortion of lower symmetry was looked for, except any that an order of spins or orbitals brings, so the crystal may be unstable against one.", "Through its 8 O, Ag shares faces with 2 Ni, edges with 2 Ag and 3 P, and corners with 6 Ni and 2 P. Through its 6 O, Ni1 shares edges with 2 Ni, and corners with 2 Ag and 6 P. Through its 6 O, Ni2 shares a face with 1 Ag, edges with 2 Ni, and corners with 2 Ag and 6 P. Through its 4 O, P1 shares an edge with 1 Ag, and corners with 6 Ni. Through its 4 O, P2 shares an edge with 1 Ag, and corners with 1 Ag and 6 Ni.", "The formation energy is relative to fcc Ag, Ni's fitted energy, H₂ molecules, black P (measured enthalpies usually start from red P or else from white P, which lies higher) and O₂'s fitted energy.", "The Ag₃PO₄ in the mixture lies 12 meV per atom below a measured form, which is in space group P-43n (COD 1007043).", "The relaxed crystal is itself among the listed phases, one from the Materials Project, and the Materials Project or the COD lists a sample in its space group.", "The magnetic order is undecided, since the lowest states are too close to rank with confidence.", "The gap depends on the order: in r²SCAN+U and on the same k-points, another state, with opposed spins and no net moment, has a gap that is 0.06 eV wider.", "Occupations of the d shells' natural orbitals, out of 1 for each spin, with U = 2.4 eV on Ni: Ni1, majority 1.00 × 5 and minority 1.00 × 3, 0.12, 0.09; Ni2, majority 1.00 × 4, 0.99 and minority 1.00 × 3, 0.12 × 2.", "The band gap runs from the top of the valence bands at the zone-boundary point k = (0.5, 0.5, 0) in the majority spin to the bottom of the conduction bands at a point near k = (0.36, 0.03, −0.23) in the other. The least direct gap within one spin lies at a point near k = (0.4, 0.12, −0.07). Here k is in the reciprocal axes of the conventional cell."]}, "run_times": {"relaxation_and_ground_state": ["The learned potential PET-OMat, first guess at the structure, which DFT may not use (42 atoms): 17 s on 4 vCPUs (AMD EPYC).", "r²SCAN+U single point, 27 runs (spin-polarised): from 10 s (42 atoms, 24 k-points, light settings) to 1.9 min (42 atoms, 96 k-points) on 16 vCPUs, summing to 14 min.", "r²SCAN+U single point (42 atoms, 24 k-points, light settings): 24 s on 4 vCPUs (AMD EPYC).", "r²SCAN+U relaxation, 2 runs (42 atoms, spin-polarised): 32 s (24 k-points, 7 steps) and 34 s (18 k-points, 9 steps) on 16 vCPUs (AMD EPYC).", "r²SCAN+U single point with band energies, 3 runs (42 atoms, 96 k-points, spin-polarised): from 63 s (bands at 30 k-points) to 1.7 min (bands at 110 k-points) on 16 vCPUs (AMD EPYC), summing to 4.0 min.", "Together these used 5.1 vCPU-hours."]}}